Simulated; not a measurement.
{"formula": "Hf2ZrTi3N6", "space_group": "C2/m", "property": "orbital make-up of the electronic states", "method": {"name": "r²SCAN, with Löwdin's projections of the states", "program": "our DFT code", "known_error": "In our tests on 61 crystals, our DFT code and VASP agreed within 0.05 eV on a centre and 1 point on a share nine times in ten, but another choice of orbitals often changes a share by 10 to 60% of itself, and typically moves a centre by 0.1 eV, or by 0.3 for an early metal's d and 0.7 for a metal's p."}, "notes": ["Our DFT code projects the states on free atoms' orbitals, made orthogonal by Löwdin's method, and our own script averages over energy, so counts and shares are approximate.", "A shell's centre is the mean energy of the middle 80% of its filled states, over all its element's atoms, and its marks are the means around their 10% and 90% points. Its count includes its share of the bonds, so a formally empty shell has one too.", "What a shell has below the lowest energy that is counted, as in the 2s bands of N, O and F, is left out, so its count can be short.", "Energies are from the Fermi level, and states are counted down to −12 eV. A shell may have gaps between its marks, so its centre is a mean and needn't be a level. Weight in a distant band can pull a mark far out, and the centre too.", "Densities of states are of both spins, and are converged to about 5%, except beside narrow peaks and in dips. Those at the Fermi level are averaged over about 0.1 eV, so beside a steep edge they take in its tail.", "The rest of the states lies in shells that aren't named, such as most elements' outer s, or in no orbital, as between the atoms. Most metals' empty p shells aren't projected on, so their neighbours' counts and shares take in part of that weight.", "These states are calculated without spin–orbit coupling, which would split Hf 5d."], "values": {"filled_shells": {"Hf 5d": {"electrons_per_atom": 2.3, "centre_eV": -5.02, "lower_mark_eV": -7.4, "upper_mark_eV": -0.9}, "Zr 4d": {"electrons_per_atom": 2.5, "centre_eV": -4.57, "lower_mark_eV": -7.3, "upper_mark_eV": -0.6}, "Ti 3d": {"electrons_per_atom": 2.5, "centre_eV": -3.65, "lower_mark_eV": -6.6, "upper_mark_eV": -0.3}, "N 2p": {"electrons_per_atom": 4.2, "centre_eV": -5.55, "lower_mark_eV": -7.2, "upper_mark_eV": -3.8}}, "states_at_the_fermi_level_per_eV_per_atom": 0.38, "mean_states_per_eV_per_atom_in_ranges_from_the_fermi_level": {"−1.5 to 0 eV": 0.26, "−0.3 to 0 eV": 0.34, "0 to 0.3 eV": 0.43, "0 to 1.5 eV": 0.55}, "shares_at_the_fermi_level_percent": {"Ti 3d": 61, "Hf 5d": 14, "N 2p": 13, "Zr 4d": 8, "the rest": 3}, "states_at_the_fermi_level_per_eV_per_atom_of_its_element": {"Hf 5d": 0.32, "Zr 4d": 0.39, "Ti 3d": 0.94, "N 2p": 0.1}}, "structure": {"cell": {"a": 5.411, "b": 9.374, "c": 5.36, "beta": 109.66}, "sites": [["Hf", "4g", 0, 0.3335, 0], ["Zr", "2a", 0, 0, 0], ["Ti", "2d", 0, 0.5, 0.5], ["Ti", "4h", 0, 0.1664, 0.5], ["N", "4i", 0.2509, 0, 0.7389], ["N", "8j", 0.2443, 0.331, 0.7397]], "relaxed_in": "r²SCAN", "starting_structure": "a calculated one from the Alexandria database"}, "ground_state": {"method": "r²SCAN", "program": "our DFT code", "energy_above_hull_meV_per_atom": 59, "magnetic_order": "none"}, "notes_on_the_results": {"notes": ["Within 1.5 eV of the Fermi level the density of states, per eV and atom and averaged over about 0.1 eV, is highest (1.07) at the upper end of that range. Within 1.5 eV of the Fermi level it is lowest (0.15) at the lower end of that range."]}, "run_times": {"this_property": ["Our DFT code, r²SCAN single point with density of states (12 atoms, 448 k-points, 2,925-point k-mesh for the density of states): 66 s on 16 vCPUs (AMD EPYC)."]}}